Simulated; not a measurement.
{"step": "the O vacancy + H₂ → 2 H on its cations", "site": "a vacancy of O", "place": "1.8 Å into the orthorhombic Hf₀.₅Zr₀.₅O₂ from interface 1, orthorhombic Hf₀.₅Zr₀.₅O₂(100) under amorphous SiO₂", "stack": "orthorhombic Hf₀.₅Zr₀.₅O₂(100) on amorphous SiO₂", "series": ["the reactions of one O vacancy (at O121, a vacancy of O) in a stack of orthorhombic Hf₀.₅Zr₀.₅O₂(100) on amorphous SiO₂, by the reagent", "the step the O vacancy + H₂ → 2 H on its cations, at the O vacancy of orthorhombic Hf₀.₅Zr₀.₅O₂ in a stack of orthorhombic Hf₀.₅Zr₀.₅O₂(100) on amorphous SiO₂, by its depth at interface 1, orthorhombic Hf₀.₅Zr₀.₅O₂(100) under amorphous SiO₂", "the O vacancy + H₂ → 2 H on its cations, at the vacancy that O121 leaves in a stack of orthorhombic HfO₂(100) on amorphous SiO₂, and in stacks of the same bonding, by the share of Zr among Hf and Zr"], "model": "The clean cell has 261 atoms and is 11.3 × 11.3 Å in the plane. It repeats 13 Å of orthorhombic Hf₀.₅Zr₀.₅O₂ and 13 Å of amorphous SiO₂, with no vacuum. The periodic stack has 13 Å of orthorhombic Hf₀.₅Zr₀.₅O₂(100), at its own lattice, and 13 Å of amorphous SiO₂, with two abrupt interfaces and no hydrogen. The crystal's longest axis is normal to the interfaces, so it is polarised along them, and not across them. The glass was melted and quenched between the crystal's faces, with springs to keep the crystal whole, on the learned potential NEP89, and then annealed on the learned potential PET-MAD, while a restraint kept the layers from polarising along the normal. This one was chosen from 8 that r²SCAN relaxed, by their energies, gaps, built-in fields and odd coordinations. It was made with Hf, of which Zr then replaced half, in an ordered pattern. r²SCAN aged it by keeping whichever of 252 local disturbances lowered it, and relaxed its atoms and its period. It is one model of many possible local structures.", "method": "Plane-wave PAW DFT in our DFT code, with waves that fade out about a cutoff of 510 eV and end at 561, the one k-point (¼, ¼, ¼) and 0.01 eV of Gaussian smearing. A model of springs sketched routes for this step, with its possible partners and the sides from which they meet. A learned potential followed those, and proposed 2 routes. The meta-GGA r²SCAN took a single point at each one's top, and relaxed the ends of each, with all atoms free in a fixed lattice. It ran a climbing-image nudged elastic band of five inner images on 2 of them, and the one with about the lowest top is given, with a preference for the named bonds and for low ends. The screened hybrid HSE06 then relaxed that route's ends and band again. The values in the double range-separated hybrid HISS are single points on HSE06's structures. The values in r²SCAN+rVV10 and the GGA RPBE are single points on r²SCAN's structures. The periodic images of each stage's fitted dipole are removed by this study's own model of layered dielectrics. Every functional's start, top and end were solved with a search for lower electronic states. This is one step at one site of one model, and another mechanism can be lower. The energies have no vibrations, tunnelling or temperature.", "known_errors": "Against 10 measured activation energies of H₂'s reaction with dangling bonds and of the H's loss, with zero-point terms, HSE06 was 0.35 eV off on average (16% of their size). That missed our marks, but beat predicting no change between like cases. The others' mean misses were: HISS 0.36 eV (17%), r²SCAN 0.39 eV (18%). At the Si and Ge of a channel, its barriers counted from H₂ in the gas were on average 0.33 eV too low (21%), and its energies to free an H atom 0.48 eV too high (18%). Some of the measured barriers count from H₂ dissolved in the oxide, which could move that first error by 0.1 eV (6%) either way. Those are all in Si, SiGe, SiC or SiO₂, and no other material's, passivant's or step's energy was checked. In 162 cases drawn at random, a wider search from another seed found a top over 0.1 eV lower in r²SCAN for 11, by up to 1.05 eV (65% of its barrier). In 124 cases, VASP's r²SCAN barrier on the same structures differed by 0.01 eV on average (0.9%). A site alone was relaxed once from the clean stack's structure, with no search for lower forms. ", "notes": ["In HSE06 the program warned that an end may lie above its minimum, which would make the barrier from it too low.", "In HSE06 the path passes a well of at least 0.23 eV, so it is more than one step, and only one of its tops was climbed.", "In HSE06 the path dips at least 0.23 eV under its end on that side of the top, so the barrier from that dip is higher."], "conventions": "The reaction energy is the end's less the start's. Each is this route's own local minimum, with the reactants or the products side by side, and their lowest form can lie well under it. Atoms keep their numbers in the clean stack, but for added ones and the site's own H, which follow those, and z runs across the layers. Each near atom is given in one periodic image, so a bond may cross the cell's edge. An IAO charge is an atom's charge in our DFT code's intrinsic atomic orbitals.", "bonds_in_HSE06": {"broken": ["H262–H263"], "formed": ["Hf37–H263", "Zr41–H262", "Zr41–H263", "Hf46–H262", "Hf46–H263"]}, "barrier_eV": {"HSE06": 0.49, "HISS": 0.57, "r²SCAN": 0.39, "r²SCAN+rVV10": 0.39, "RPBE": 0.56}, "reverse_barrier_eV": {"HSE06": 1.59, "HISS": 1.78, "r²SCAN": 1.54, "r²SCAN+rVV10": 1.53, "RPBE": 1.4}, "reaction_energy_eV": {"HSE06": -1.1, "HISS": -1.21, "r²SCAN": -1.15, "r²SCAN+rVV10": -1.14, "RPBE": -0.83}, "eV over the neutral site alone and H₂ in the gas": {"start": {"HSE06": 0.11, "HISS": 0.09, "r²SCAN": 0.06, "r²SCAN+rVV10": -0.04, "RPBE": 0.3}, "top": {"HSE06": 0.61, "HISS": 0.66, "r²SCAN": 0.46, "r²SCAN+rVV10": 0.35, "RPBE": 0.86}, "end": {"HSE06": -0.98, "HISS": -1.13, "r²SCAN": -1.09, "r²SCAN+rVV10": -1.18, "RPBE": -0.54}}, "agreement_of_the_functionals": {"spread_of_the_barrier": "0.18 eV, or 37% of HSE06's barrier", "all_give_the_reaction_energy_one_sign": true}, "paths": {"HSE06": {"distance_along_it_angstrom": [0.0, 1.23, 3.47, 4.94, 7.35, 8.85, 10.4], "uncorrected_energy_eV": [0.0, 0.02, 0.09, 0.11, 0.49, -1.32, -1.09], "lengths_angstrom": {"Hf37–H262": [6.89, 5.98, 5.49, 4.91, 4.08, 4.43, 3.52], "Hf37–H263": [6.38, 6.59, 5.17, 4.92, 3.15, 2.25, 2.12], "Zr41–H262": [6.42, 5.34, 4.18, 4.01, 3.04, 3.0, 2.12], "Zr41–H263": [5.85, 6.02, 4.34, 3.51, 2.28, 2.22, 2.3], "Hf46–H262": [5.21, 4.26, 3.92, 2.96, 2.02, 2.42, 2.14], "Hf46–H263": [4.52, 4.92, 3.46, 3.24, 1.99, 2.1, 2.09], "H262–H263": [0.74, 0.74, 0.74, 0.74, 1.02, 2.32, 2.0]}}, "r²SCAN": {"distance_along_it_angstrom": [0.0, 0.72, 1.26, 3.14, 4.82, 6.3, 8.28], "uncorrected_energy_eV": [0.0, 0.03, 0.06, 0.09, 0.11, 0.39, -1.15], "lengths_angstrom": {"Hf37–H262": [6.87, 6.54, 6.32, 5.39, 4.78, 4.09, 3.51], "Hf37–H263": [6.34, 5.89, 5.67, 5.06, 4.19, 3.16, 2.12], "Zr41–H262": [6.38, 5.92, 5.67, 4.39, 3.75, 3.05, 2.13], "Zr41–H263": [5.82, 5.3, 4.94, 3.78, 3.01, 2.29, 2.31], "Hf46–H262": [5.19, 4.87, 4.57, 3.52, 2.61, 2.02, 2.14], "Hf46–H263": [4.49, 4.14, 4.05, 3.59, 2.48, 1.99, 2.08], "H262–H263": [0.74, 0.74, 0.74, 0.74, 0.75, 1.02, 2.0]}}}, "hydrogen's_vibrations_in_r²SCAN": {"moving_atoms_with_all_others_held": ["H262", "H263"], "harmonic_modes_per_cm": {"start": [166, 208, 233, 296, 430, 4436], "top": ["670i", 712, 851, 1100, 1434, 1689], "end": [649, 924, 953, 1089, 1149, 1367], "H₂ in the gas": [4437]}, "zero_point_energy_to_add_eV": {"barrier": {"H": 0.001, "D": 0.001}, "top_over_H₂_in_the_gas": {"H": 0.08, "D": 0.06}, "reverse_barrier": {"H": -0.021, "D": -0.015}, "reaction_energy": {"H": 0.022, "D": 0.016}}}, "rates": {"about": "Estimates as (kT/h) exp(−barrier/kT), with any zero-point term above, and with no entropy or tunnelling. They are for atoms that already lie as at that end, so the supply of a reactant isn't in them. A barrier under 0.15 eV has none, nor has a path with no top between its ends, or an end that is held or that lies over a dip. The isotope ratio is from the harmonic partition functions of the modes above. An error of 0.1 eV is a factor of 18 at 125 °C, and of 6 at 400 °C.", "forward at 125 °C": {"log10_per_second": {"HSE06": 6.7, "HISS": 5.7, "r²SCAN": 8.0, "r²SCAN+rVV10": 8.0, "RPBE": 5.8}, "spread_in_decades": 2.3, "rate_over_that_with_D_for_every_moving_H": 2.4}, "forward at 400 °C": {"log10_per_second": {"HSE06": 9.5, "HISS": 8.9, "r²SCAN": 10.2, "r²SCAN+rVV10": 10.2, "RPBE": 8.9}, "spread_in_decades": 1.3, "rate_over_that_with_D_for_every_moving_H": 2.2}, "reverse at 125 °C": {"log10_per_second": {"r²SCAN": -6.3, "r²SCAN+rVV10": -6.2, "RPBE": -4.5}, "spread_in_decades": 1.8, "rate_over_that_with_D_for_every_moving_H": 1.3}, "reverse at 400 °C": {"log10_per_second": {"r²SCAN": 1.8, "r²SCAN+rVV10": 1.8, "RPBE": 2.8}, "spread_in_decades": 1.0, "rate_over_that_with_D_for_every_moving_H": 1.3}}, "electrons_in_HSE06": {"gap of orthorhombic Hf₀.₅Zr₀.₅O₂, eV": 5.57, "start": {"iao_charges": {"H262": -0.01, "H263": 0.01, "Hf46": 1.33, "Zr41": 1.33, "Hf37": 1.34}, "localised orbitals over the valence edge of orthorhombic Hf₀.₅Zr₀.₅O₂": [{"eV": 3.32, "spin": "both", "filling": 1.0, "largest_shares": {"Zr41": 0.23, "Hf46": 0.23, "Hf37": 0.14, "O107": 0.06}}]}, "top": {"iao_charges": {"H262": -0.15, "H263": -0.11, "Hf46": 1.27, "Zr41": 1.45, "Hf37": 1.42}, "localised orbitals over the valence edge of orthorhombic Hf₀.₅Zr₀.₅O₂": [{"eV": 3.12, "spin": "both", "filling": 1.0, "largest_shares": {"H263": 0.24, "H262": 0.22, "Hf46": 0.1, "Zr41": 0.09}}, {"eV": 5.72, "spin": "both", "filling": 0.0, "largest_shares": {"Zr41": 0.1, "Zr35": 0.08, "Hf46": 0.05, "H263": 0.05}}]}, "end": {"iao_charges": {"H262": -0.34, "H263": -0.32, "Hf46": 1.46, "Zr41": 1.54, "Hf37": 1.49}, "localised orbitals over the valence edge of orthorhombic Hf₀.₅Zr₀.₅O₂": [{"eV": 1.09, "spin": "both", "filling": 1.0, "largest_shares": {"H262": 0.38, "H263": 0.2}}, {"eV": 5.68, "spin": "both", "filling": 0.0, "largest_shares": {"Zr41": 0.2, "Zr32": 0.05, "H262": 0.04, "Zr35": 0.04}}]}}, "ends_in_HSE06": {"start": [{"atom": "H262", "bonds_angstrom": {"H263": 0.742}}, {"atom": "H263", "bonds_angstrom": {"H262": 0.742}}, {"atom": "Hf46", "bonds_angstrom": {"O243": 1.922, "O117": 2.021, "O233": 2.143, "O225": 2.152, "O98": 2.328, "O103": 2.617}}, {"atom": "Zr41", "bonds_angstrom": {"O92": 2.071, "O214": 2.085, "O107": 2.113, "O120": 2.134, "O190": 2.159, "O241": 2.415}}, {"atom": "Hf37", "bonds_angstrom": {"O83": 2.062, "O98": 2.102, "O80": 2.105, "O107": 2.114, "O118": 2.215, "O66": 2.23}}], "end": [{"atom": "H262", "bonds_angstrom": {"Zr41": 2.123, "Hf46": 2.14}, "bond_angles_degrees": [127.2]}, {"atom": "H263", "bonds_angstrom": {"Hf46": 2.091, "Hf37": 2.124, "Zr41": 2.304}, "bond_angles_degrees": [104.1, 111.3, 120.6]}, {"atom": "Hf46", "bonds_angstrom": {"O243": 1.911, "O117": 2.085, "H263": 2.091, "O225": 2.11, "O233": 2.134, "H262": 2.14, "O98": 2.395}}, {"atom": "Zr41", "bonds_angstrom": {"O214": 2.058, "O107": 2.081, "H262": 2.123, "O92": 2.136, "O190": 2.153, "O120": 2.183, "H263": 2.304, "O241": 2.448}}, {"atom": "Hf37", "bonds_angstrom": {"O80": 2.058, "O83": 2.06, "O98": 2.074, "O107": 2.112, "H263": 2.124, "O66": 2.206, "O118": 2.252}}]}, "near_atoms_in_HSE06_angstrom": {"start": {"H263": [-1.46, -1.9, 3.24], "H262": [-2.05, -2.07, 3.67], "Hf46": [0.89, -1.72, -0.61], "Zr41": [0.0, 2.13, -0.73], "O214": [1.79, 1.83, 0.29], "O241": [-1.62, 1.67, 1.01], "O233": [2.49, -0.67, 0.35], "O243": [-0.67, -2.26, 0.38], "Si169": [2.51, 0.7, 1.18], "O107": [-1.7, 1.52, -1.83], "Hf37": [-1.15, -0.22, -2.9], "O98": [-0.74, -2.17, -2.22], "O197": [-3.02, -0.88, 0.92], "O254": [1.97, 0.5, 2.64], "O118": [-2.88, -0.7, -1.6], "O92": [1.23, 2.19, -2.38], "O225": [1.82, -3.15, 0.69], "O190": [-0.29, 3.66, 0.76], "O103": [2.88, -0.96, -2.13], "Si165": [-1.26, 3.02, 1.92], "O83": [0.69, -0.39, -3.82], "O117": [1.6, -3.13, -1.87], "Zr35": [2.38, 0.71, -3.26], "O120": [-0.67, 3.82, -1.84], "O210": [0.45, -0.58, 4.38], "O232": [0.09, -3.92, 2.9], "O66": [-1.46, 1.28, -4.52], "O80": [-2.56, -1.01, -4.25], "O193": [-4.37, -1.5, 3.18], "O51": [-0.45, -2.66, -5.03], "O218": [-1.32, -4.38, 5.21]}, "top, those over 0.1 Å from the start": {"H263": [0.0, 0.0, 0.0], "H262": [0.25, -0.39, 0.91], "Hf46": [0.8, -1.76, -0.48], "O233": [2.57, -0.69, 0.28], "O243": [-0.73, -2.55, 0.36]}, "end, those over 0.1 Å from the start": {"H263": [0.48, 0.03, -1.64], "H262": [0.04, 0.15, 0.3], "Hf46": [0.83, -1.68, -0.48], "Zr41": [0.02, 2.05, -0.65], "O241": [-1.74, 1.76, 1.03], "O243": [-0.72, -2.36, 0.4], "O107": [-1.6, 1.4, -1.79], "Hf37": [-1.13, -0.28, -2.99], "O103": [2.97, -0.91, -2.18]}}, "other_routes_in_r²SCAN": ["Its top lies 0.08 eV over the given one's."], "run_times": ["r²SCAN relaxation in our DFT code (261 atoms): 148 s on 16 vCPUs (AMD EPYC).", "r²SCAN single point with a search for lower states in our DFT code, 5 runs (260 to 262 atoms): 239 to 1,324 s each on 16 vCPUs (AMD EPYC, Intel Xeon).", "sketches of the reaction's routes from a model of springs: 5 s on 2 vCPUs (AMD EPYC).", "searches for saddles and their ends with a learned potential, and not DFT (262 atoms): 56 s on one shared H100.", "r²SCAN single point in our DFT code, 2 runs (262 atoms): 94 to 122 s each on 16 vCPUs (AMD EPYC, Intel Xeon).", "r²SCAN relaxation of a reaction's end in our DFT code, 5 runs (260 to 262 atoms): 164 to 915 s each on 16 vCPUs (AMD EPYC, Intel Xeon).", "r²SCAN elastic band in our DFT code, 2 runs (262 atoms): 2,014 to 5,245 s each on 16 vCPUs (Intel Xeon).", "HSE06 relaxation in our DFT code (261 atoms): 552 s on 16 vCPUs (AMD EPYC).", "HSE06 single point with a search for lower states in our DFT code (261 atoms): 51 s on one H200.", "HSE06 relaxation of a reaction's end in our DFT code, 3 runs (260 to 262 atoms): 23 to 33 s each on one H100.", "HSE06 elastic band in our DFT code (262 atoms): 8,583 s on 32 vCPUs (AMD EPYC).", "HSE06 single point with a search for lower states in our DFT code, 4 runs (260 to 262 atoms): 55 to 62 s each on one H100.", "HISS single point with a search for lower states in our DFT code, 5 runs (260 to 262 atoms): 76 to 121 s each on one H100.", "RPBE single point with a search for lower states in our DFT code, 5 runs (260 to 262 atoms): 141 to 1,397 s each on 16 vCPUs (AMD EPYC, Intel Xeon).", "r²SCAN+rVV10 single point with a search for lower states in our DFT code, 5 runs (260 to 262 atoms): 335 to 1,972 s each on 16 vCPUs (Intel Xeon).", "r²SCAN displacements of hydrogen in our DFT code, 3 runs (262 atoms): 528 to 1,042 s each on 16 vCPUs (Intel Xeon)."]}